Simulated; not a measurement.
{"formula": "ZnSe", "space_group": "F-43m", "property": "the optical frequencies, with the atoms that move in each", "method": {"name": "lattice dynamics at Γ, starting from the crystal as relaxed in B3LYP", "program": "our DFT code", "run_in": "B3LYP", "as_run": ["Our DFT code calculated the vibrations at Γ by perturbation theory in B3LYP, for the relaxed crystal."], "in_general": "The harmonic frequencies at the zone centre of the primitive cell are calculated in the ground state's own method and magnetic order, for a metal or an insulator. They leave out the longitudinal shift, anharmonicity and the rest of the zone, so they can't show that a crystal is stable. Against 15 or more crystals' measurements, r²SCAN's and HSE06's highest frequency was typically 2 or 3% off, more if soft. Our DFT code gives the force constants, or VASP the forces on displaced atoms, from which our own scripts take them. The scripts impose the crystal's symmetry and the acoustic sum rule, and find the modes."}, "notes": ["Our DFT code calculated the vibrations at Γ by perturbation theory in B3LYP, for the relaxed crystal."], "values": {"lowest_optical_vibration_at_Γ_in_cm⁻¹": 190, "highest_vibration_at_Γ_without_the_longitudinal_shift_in_cm⁻¹": 190}, "structure": {"cell": {"a": 5.781}, "sites": [["Zn", "4a", 0, 0, 0], ["Se", "4c", 0.25, 0.25, 0.25]], "relaxed_in": "B3LYP", "starting_structure": "a measured one from the Crystallography Open Database"}, "notes_on_the_results": {"notes": ["Optical vibrations at Γ in cm⁻¹: 190 (×3). Its kinetic energy is 55% Zn and 45% Se. In a polar crystal these are the transverse frequencies.", "Each element's frequency in cm⁻¹, if one of its atoms moved in every primitive cell, all in step, with the other atoms held, as a root mean square over sites and directions: Zn 141 and Se 128. The root mean square of all the frequencies at Γ, with the three acoustic ones as zero, is 134 cm⁻¹."]}, "run_times": {"this_calculation": ["Our DFT code, B3LYP DFPT Γ-point phonons with their ground state (2 atoms, 7×7×7 k-mesh): 38 s on 16 vCPUs (Intel Xeon)."]}}